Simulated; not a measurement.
{"series": "SiH3N(CH3)2* → SiH2N(CH3)2* + H* on IrSi(011)", "what_changes": "the layer that covers the face", "about": "These values are gathered from the members' own records, and the series may have further members that aren't given here. A pair of members is compared in the methods that have both. The methods disagree on it if two put it in opposite orders, each by more than any stated margin, and it's otherwise too close to tell if one is within that margin. Signs are counted likewise. A percentage is null where the mean size is within the margin. Agreement between methods doesn't show that they're right.", "quantities": [{"quantity": "the top above the free molecule, in eV", "methods_and_checks": ["Plane-wave PAW DFT. rev-vdW-DF2 made the structures and vibrations, from starts that learned potentials proposed, and r²SCAN+rVV10, optB88-vdW and RPBE are single points on those structures. optB88-vdW is close kin to rev-vdW-DF2, so their agreement shows little. RPBE has no dispersion, so it binds large fragments too weakly, to the slab and to each other. A star marks what is adsorbed. Energies are electronic, with no zero-point energy unless they say so. PET-MAD ran with D3 dispersion. A covered cell keeps its whole layer, and no barrier to getting through that is counted. Against 15 barriers of small molecules on Ru, Rh, Ir and NiAl, derived from measurements (three are those of functionals that match molecular beams, one of them RPBE), the mean absolute error was 0.41 eV (46% of the mean size) in rev-vdW-DF2, 0.50 (55%) in r²SCAN+rVV10, 0.35 (39%) in optB88-vdW and 0.16 (18%) in RPBE. On average rev-vdW-DF2 put the 7 from the gas 0.56 eV (77%) too low, the 5 splittings on the surface 0.29 eV (31%) too low and the 3 recombinations 0.28 eV (22%) too high. In rev-vdW-DF2, 29 differences between them of over 0.2 eV (0.87 on average) were 58% off, and 86% had the right sign. So rev-vdW-DF2 missed our pass mark (0.2 eV and 25%, with differences under 50% off and 85% right in sign). RPBE met it. Trends between faces are barely tested. No measured case had a halogen, a precursor or a large ligand, or was on Mo or a silicide. That check is of clean faces. Among spectators only two values were checked, water's binding among O on Ru and CO's barrier to burning among O on Rh (with 0.44 of a layer, against the measured 0.5), and the mean absolute error was 0.18 eV (20% of the mean size) in rev-vdW-DF2, 0.33 (37%) in r²SCAN+rVV10, 0.18 (21%) in optB88-vdW and 0.27 (30%) in RPBE. These are too few for a pass."], "members": [{"member": "none", "note": "The saddle's mode hardly changes the reacting Si–H distance, so it's mainly another motion, such as a turn, a slide or an approach to the slab.", "rev-vdW-DF2": -1.43, "r²SCAN+rVV10": -1.68, "optB88-vdW": -1.39, "RPBE": -0.22}, {"member": "CH2CHCH2*, 4 in the cell, or 2.5 a nm²", "note": "Its own record lists doubts. ", "rev-vdW-DF2": -0.29, "r²SCAN+rVV10": -0.38, "optB88-vdW": -0.33, "RPBE": 1.53}, {"member": "N(CH3)2*, 6 in the cell, or 3.8 a nm²", "note": "Its own record lists doubts. ", "rev-vdW-DF2": -0.2, "r²SCAN+rVV10": -0.42, "optB88-vdW": -0.31, "RPBE": 2.01}, {"member": "PF3*, 6 in the cell, or 3.8 a nm²", "note": "Its own record lists doubts. ", "rev-vdW-DF2": -0.35, "r²SCAN+rVV10": -0.48, "optB88-vdW": -0.46, "RPBE": 1.48}, {"member": "F*, 8 in the cell, or 5.1 a nm²", "note": "On the lowest proposed path DFT couldn't converge this step's saddle, so the barrier is only an estimate, which may be too high or too low. Its own record lists doubts.", "rev-vdW-DF2": -0.99, "r²SCAN+rVV10": -1.15, "optB88-vdW": -1.02, "RPBE": 0.09}, {"member": "Cl*, 12 in the cell, or 7.6 a nm²", "note": "Its own record lists doubts. ", "rev-vdW-DF2": -0.02, "r²SCAN+rVV10": -0.06, "optB88-vdW": 0.01, "RPBE": 2.2}, {"member": "Si*, 12 in the cell, or 7.6 a nm²", "note": "Its own record lists doubts.", "rev-vdW-DF2": -0.71, "r²SCAN+rVV10": -0.86, "optB88-vdW": -0.65, "RPBE": 0.3}, {"member": "Ir*, 30 in the cell, or 19.1 a nm²", "note": "The saddle's mode hardly changes the reacting Si–H distance, so it's mainly another motion, such as a turn, a slide or an approach to the slab. Its own record lists doubts.", "rev-vdW-DF2": -1.54, "r²SCAN+rVV10": -1.75, "optB88-vdW": -1.56, "RPBE": -0.41}], "agreement": {"margin": 0.05, "all methods but RPBE": {"on_each_member's_sign": {"agree": 7, "disagree": 0, "too_close_to_tell": 1}, "on_each_pair's_order": {"agree": 27, "disagree": 0, "too_close_to_tell": 1}}, "all methods": {"on_each_member's_sign": {"agree": 2, "disagree": 6}, "on_each_pair's_order": {"agree": 26, "disagree": 0, "too_close_to_tell": 2}}, "r²SCAN+rVV10 against rev-vdW-DF2": {"on_each_member's_sign": {"agree": 7, "disagree": 0, "too_close_to_tell": 1}, "on_each_pair's_order": {"agree": 27, "disagree": 0, "too_close_to_tell": 1}, "mean_difference": -0.156, "mean_absolute_difference_as_percent_of_the_mean_size": 22.6, "mean_absolute_difference_in_changes_between_members_as_percent_of_their_mean_size": 12.3}, "optB88-vdW against rev-vdW-DF2": {"on_each_member's_sign": {"agree": 7, "disagree": 0, "too_close_to_tell": 1}, "on_each_pair's_order": {"agree": 27, "disagree": 0, "too_close_to_tell": 1}, "mean_difference": -0.0225, "mean_absolute_difference_as_percent_of_the_mean_size": 8.0, "mean_absolute_difference_in_changes_between_members_as_percent_of_their_mean_size": 11.2}, "RPBE against rev-vdW-DF2": {"on_each_member's_sign": {"agree": 2, "disagree": 5, "too_close_to_tell": 1}, "on_each_pair's_order": {"agree": 27, "disagree": 0, "too_close_to_tell": 1}, "mean_difference": 1.56, "mean_absolute_difference_as_percent_of_the_mean_size": 226.2, "mean_absolute_difference_in_changes_between_members_as_percent_of_their_mean_size": 87.4}}}]}